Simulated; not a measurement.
{"formula": "Na3AsSO3·7H2O", "space_group": "P2_1", "property": "spin–orbit splittings at the band edges", "method": {"name": "r²SCAN with spin–orbit coupling", "program": "dft", "known_error": "In our tests on 11 semiconductors with no atom heavier than tellurium, r²SCAN's split-off energies were typically 5% under the measured ones (in Carrier and Wei, arXiv:cond-mat/0403409), while its gaps are usually too narrow, and its spin splittings have had only one test against measurement (Sakano et al., arXiv:1205.3005)."}, "notes": ["The bands, and so the gap, were made self-consistent with spin–orbit coupling, with no atom moved.", "The remaining notes are on the crystal's structure and ground state.", "The gap in r²SCAN is typically 20 to 30% too narrow, by our tests."], "values": {"r²SCAN_gap_without_the_coupling_eV": 4.2, "r²SCAN_gap_with_the_coupling_eV": 4.19, "valence_top_at": "Γ", "conduction_bottom_at": "Γ", "valence_spin_splitting_meV": 3, "valence_spin_splitting_coefficient_α_eV_Å": "under 0.05", "conduction_spin_splitting_meV": 0, "conduction_spin_splitting_coefficient_α_eV_Å": "under 0.05"}, "structure": {"cell": {"a": 6.643, "b": 12.646, "c": 6.913, "beta": 91.45}, "sites": [["Na", "2a", 0.2321, 0, 0.2083], ["Na", "2a", 0.2119, 0.9032, 0.6644], ["Na", "2a", 0.2155, 0.2621, 0.3341], ["H", "2a", 0.0008, 0.3095, 0.6838], ["H", "2a", 0.1216, 0.4144, 0.6528], ["H", "2a", 0.1858, 0.6874, 0.5986], ["H", "2a", 0.1747, 0.1177, 0.6173], ["H", "2a", 0.1909, 0.7022, 0.8253], ["H", "2a", 0.1949, 0.1744, 0.9519], ["H", "2a", 0.3463, 0.5438, 0.5939], ["H", "2a", 0.3164, 0.5141, 0.8168], ["H", "2a", 0.3651, 0.8163, 0.0051], ["H", "2a", 0.4041, 0.098, 0.5693], ["H", "2a", 0.4356, 0.7569, 0.4443], ["H", "2a", 0.4263, 0.1676, 0.0139], ["H", "2a", 0.5365, 0.8688, 0.4019], ["H", "2a", 0.4784, 0.4046, 0.0465], ["As", "2a", 0.1986, 0.6209, 0.2028], ["O", "2a", -0.0071, 0.3807, 0.6227], ["O", "2a", 0.0221, 0.1848, 0.7595], ["O", "2a", 0.1149, 0.7207, 0.7049], ["O", "2a", 0.2655, 0.0802, 0.5275], ["O", "2a", 0.2884, 0.1637, 0.0633], ["O", "2a", 0.3265, 0.6855, 0.0299], ["O", "2a", 0.3382, 0.6307, 0.4131], ["O", "2a", 0.3787, 0.8922, -0.0275], ["O", "2a", 0.3704, 0.4894, 0.6954], ["O", "2a", 0.4928, 0.8215, 0.5038], ["S", "2a", 0.1437, 0.4616, 0.11]], "relaxed_in": "r²SCAN", "starting_structure": "a calculated one from the Materials Project"}, "ground_state": {"method": "r²SCAN", "program": "dft", "energy_above_hull_meV_per_atom": 0, "magnetic_order": "none"}, "notes_on_the_results": {"notes": ["Without the coupling, neither edge is a threefold level that lies clear of the other bands, so no split-off energy is given.", "Spins at the valence edge: the band's two branches lie 2.5 meV apart. The edge lies 0.076 Å⁻¹ from Γ, where time reversal makes them meet, and under 1 meV higher than the band there. Near Γ they have no splitting that is linear in k, or one with a coefficient under 0.05 eV Å. The fit gives about 0.022, which is too small to be resolved here.", "Spins at the conduction edge: the band's two branches lie within 1 meV of each other. Near Γ they have no splitting that is linear in k, or one with a coefficient under 0.05 eV Å. The fit gives about 0.005, which is too small to be resolved here."]}, "run_times": {"this_property": ["r²SCAN+SOC single point with band energies (58 atoms, 16 k-points, with a search for the band edges over many further k-points): 3.4 min on 16 vCPUs (AMD EPYC)."]}}